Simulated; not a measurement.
{"formula": "Cs2RbAcBr6", "space_group": "P2_1/c", "property": "relaxed structure and formation energy", "method": {"name": "r²SCAN+rVV10", "program": "dft", "known_error": "On compounds with a large volume per atom in our tests, it missed measured formation enthalpies by 0.06 eV per atom and volumes by 1.7% on average."}, "notes": ["The values with spin–orbit coupling rest on a further run, with no atom moved. All the others leave it out.", "The hull is built from a list of measured and predicted phases of these elements, in the same method. Most of those were relaxed by a learned potential and then loosely by DFT, which in a few left the potential's cell as it was.", "A label such as Br1 counts that element's sites, in the structure's order.", "The formation energy is relative to bcc Cs, bcc Rb, fcc Ac and solid Br₂.", "Our list of phases has no other structure of this formula, so none was compared.", "Actinium has no stable isotope, so this crystal is radioactive.", "The gap of a halide in r²SCAN+rVV10 is typically 25 to 35% too narrow, by our tests."], "structure": {"cell": {"a": 8.109, "b": 9.01, "c": 14.179, "beta": 122.64}, "sites": [["Cs", "4e", 0.2124, 0.0849, 0.7489], ["Rb", "2a", 0, 0, 0], ["Ac", "2d", 0.5, 0, 0.5], ["Br", "4e", 0.1426, 0.1748, 0.4508], ["Br", "4e", 0.2713, 0.7116, 0.4387], ["Br", "4e", 0.3779, 0.0419, 0.2597]], "relaxed_in": "r²SCAN+rVV10", "before_relaxation": {"source": "a calculated one from the Alexandria database", "space_group": "P2_1/c", "cell": {"a": 8.564, "b": 9.03, "c": 14.782, "beta": 124.15}, "sites": [["Cs", "4e", 0.2185, 0.0701, 0.7448], ["Rb", "2a", 0, 0, 0], ["Ac", "2d", 0.5, 0, 0.5], ["Br", "4e", 0.1626, 0.1856, 0.4478], ["Br", "4e", 0.2556, 0.7222, 0.4342], ["Br", "4e", 0.3814, 0.0449, 0.2656]]}}, "values": {"formation_energy_eV_per_atom": -2.151, "energy_above_hull_meV_per_atom": 54, "cohesive_energy_eV_per_atom": 3.66, "band_gap_eV": 5.2, "gap_is_direct": false, "least_direct_gap_eV": 5.29, "density_g_per_cm3": 4.03, "volume_Å3_per_atom": 43.62, "magnetic_order": "none", "formation_energy_with_spin_orbit_eV_per_atom": -2.147, "band_gap_with_spin_orbit_eV": 5.11, "least_direct_gap_with_spin_orbit_eV": 5.13, "dimensions_of_bonding": 3, "is_polar": false, "nearest_neighbours_Å": {"Ac–Br": 3.02, "Rb–Br": 3.3, "Cs–Br": 3.58}, "neighbours": {"Cs": "8 Br at 3.58 to 4.30 Å [1 more Br at 4.86 Å]", "Rb": "6 Br (2 at 3.30 and 4 at 3.36 Å) [RbBr₆ octahedron, angles 85 to 95°]", "Ac": "6 Br (2 at 3.02 and 4 at 3.03 Å) [AcBr₆ octahedron]", "Br1": "1 Ac at 3.03 Å, 1 Rb at 3.36 Å and 3 Cs (1 at 3.60, 1 at 3.87 and 1 at 4.03 Å)", "Br2": "1 Ac at 3.03 Å, 1 Rb at 3.36 Å and 3 Cs (1 at 3.64, 1 at 3.82 and 1 at 4.30 Å)", "Br3": "1 Ac at 3.02 Å, 1 Rb at 3.30 Å and 2 Cs at 3.58 and 3.59 Å"}, "lowest_mixture_of_other_formulas": [{"formula": "Cs2AcBr5", "space_group": "Pnma", "share_of_atoms": 0.4, "formation_energy_eV_per_atom": -2.255, "structure_is_by_analogy": true}, {"formula": "Rb2AcBr5", "space_group": "Pnma", "share_of_atoms": 0.4, "formation_energy_eV_per_atom": -2.226, "structure_is_by_analogy": true}, {"formula": "CsBr", "space_group": "Pm-3m", "share_of_atoms": 0.2, "formation_energy_eV_per_atom": -2.06, "structure_is_from": "the Materials Project"}], "energy_above_that_mixture_meV_per_atom": 54}, "notes_on_the_results": {"notes": ["DFT reaches this structure both by itself and after a learned potential has taken the relaxation's first steps. No distortion of lower symmetry was looked for, except any that an order of spins or orbitals brings, so the crystal may be unstable against one.", "No moments survive from a start with parallel spins.", "The band gap is indirect, from the zone-boundary point k = (0, 0.5, 0.5) to Γ. The least direct gap lies at Γ. Here k is in the reciprocal axes of the conventional cell."]}, "run_times": {"relaxation_and_ground_state": ["The learned potential PET-MAD, first guess at the structure, which DFT may not use (20 atoms): 6 s on 4 vCPUs (AMD EPYC).", "r²SCAN+rVV10 single point, 2 runs (20 atoms, 12 k-points, spin-polarised): 94 s to 1.7 min each on 16 vCPUs (Intel Xeon).", "r²SCAN+rVV10 single point (20 atoms, 8 k-points): 76 s on 4 vCPUs (Intel Xeon).", "r²SCAN+rVV10 relaxation, 3 runs (20 atoms): from 98 s (8 k-points, 6 steps) to 3.6 min (12 k-points, 12 steps) on 16 vCPUs (Intel Xeon), summing to 7.3 min.", "r²SCAN+rVV10 single point with band energies, 2 runs (20 atoms, 12 k-points): 65 s (bands at 56 k-points) and 82 s (bands at 26 k-points) on 16 vCPUs (Intel Xeon).", "r²SCAN+rVV10+SOC single point with band energies (20 atoms, 8 k-points, bands at 11 k-points): 3.2 min on 16 vCPUs (Intel Xeon).", "Together these used 4.4 vCPU-hours."]}}